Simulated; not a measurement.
{"formula": "ZnBeSi2N4", "space_group": "I-4", "property": "refractive index and optical absorption", "method": {"name": "r²SCAN by independent particles, moved to HSE06's gap, without excitons, local fields, phonons or spin–orbit coupling", "program": "dft", "known_error": "In our tests on 54 crystals with direct gaps over 1.2 eV, it missed the refractive index measured below the gap by 3% on average, while Abbe numbers were about a quarter too high, and absorption near the edge was often only half the measured."}, "notes": ["The remaining notes are on the crystal's structure and ground state.", "The gap in r²SCAN is typically 20 to 30% too narrow, by our tests."], "values": {"refractive_index_at_long_wavelengths": 2.09, "electronic_permittivity": 4.37, "refractive_index_at_589_nm": 2.13, "birefringence_at_long_wavelengths": 0.002, "birefringence_at_589_nm": 0.001, "abbe_number": 46, "onset_of_direct_absorption_at_1_per_μm_eV": 5.56, "onset_above_band_gap_eV": 0.78, "onset_of_direct_absorption_at_10_per_μm_eV": 6.05, "direct_absorption_at_589_nm_per_μm": 0, "efficiency_of_an_ideal_solar_cell_0.5_μm_thick_by_direct_absorption_percent": 0.0}, "structure": {"cell": {"a": 4.24, "c": 8.256}, "sites": [["Zn", "2a", 0, 0, 0], ["Be", "2c", 0, 0.5, 0.25], ["Si", "2b", 0, 0, 0.5], ["Si", "2d", 0, 0.5, 0.75], ["N", "8g", 0.219, 0.2311, 0.6336]], "relaxed_in": "r²SCAN", "starting_structure": "a calculated one from the Open Quantum Materials Database"}, "ground_state": {"method": "r²SCAN", "program": "dft", "energy_above_hull_meV_per_atom": 51, "magnetic_order": "none"}, "notes_on_the_results": {"notes": ["Every transition is moved up by 0.73 eV, which makes the least direct gap 4.96 eV, as in HSE06. The band gap in HSE06 is 4.79 eV, and without phonons nothing is absorbed between the two.", "The transition across r²SCAN's least direct gap, at Γ, is weak: its Kane energy 2|p|²/m is 0.50 eV, as a mean over polarisations (0.75 across c and 0.00 along c). That is summed over the 2 transitions within about 0.03 eV of the lowest. The first transition at that point whose mean Kane energy is 1 eV or more lies 0.96 eV higher.", "Direct absorption that is under 1 per μm, but can still matter in a thick piece, begins at the least direct gap of 4.96 eV.", "Some polarisation reaches 1 per μm at 5.35 eV, and at 5.62 eV all of them do, a spread of 0.27 eV. By axis, it is first reached at 5.35 eV across c and 5.62 eV along c.", "Up to 12 eV, the mean ε₂, smoothed, has a peak of 6.9 at 9.5 eV.", "The onsets share the error of HSE06's gap. In our tests on crystals other than halides to which it gave 4 to 6 eV, HSE06 missed 14 measured band gaps by 0.4 eV on average, nearly always too narrow, and 28 edges of absorption by as much, either way."]}, "run_times": {"this_property": ["HSE06 single point with band energies (8 atoms, 75 k-points, bands at 3 k-points): 9 s on 16 vCPUs (AMD EPYC).", "r²SCAN single point with independent-particle optics, 2 runs (8 atoms, 245 k-points): 4 s (1 k-point for the optics, 13 empty bands) and 17 s (20 empty bands) on 4 vCPUs (AMD EPYC).", "Together these used 3.8 vCPU-minutes."]}}